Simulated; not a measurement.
{"formula": "RbTlZnBr4", "space_group": "P2_1/m", "property": "relaxed structure and formation energy", "method": {"name": "r²SCAN+rVV10", "program": "our DFT code"}, "notes": ["A learned potential took the relaxation's first steps, and DFT finished it. No distortion of lower symmetry was looked for, except any that an order of spins or orbitals brings, so the crystal may be unstable against one.", "The values with spin–orbit coupling rest on a further run, with no atom moved. All the others leave it out. In our tests on six compounds, our DFT code and VASP differed by 0.01 eV per atom on average in the coupling's effect on the formation energy.", "The hull is built from a list of measured and predicted phases of these elements, in the same method. Most of those were relaxed by a learned potential and then loosely by DFT, which in a few left the potential's cell as it was.", "Without spin–orbit coupling, which lowers free atoms of Tl, Pb, Bi and Po, the cohesive energy is too high.", "A label such as Br1 counts that element's sites, in the structure's order.", "The formation energy is relative to bcc Rb, hcp Tl, hcp Zn and solid Br₂.", "Our list of phases has no other structure of this formula, so none was compared.", "Without spin–orbit coupling, the gap in r²SCAN+rVV10 of a halide of Tl or Pb is typically about 10% too narrow.", "With spin–orbit coupling a gap in r²SCAN+rVV10 is usually too narrow, so it needn't be nearer the real one than the gap without."], "values": {"formation_energy_eV_per_atom": -1.308, "energy_above_hull_meV_per_atom": 7, "cohesive_energy_eV_per_atom": 2.85, "band_gap_eV": 4.2, "gap_is_direct": true, "least_direct_gap_eV": 4.2, "density_g_per_cm3": 4.89, "volume_Å3_per_atom": 32.77, "magnetic_order": "none", "formation_energy_with_spin_orbit_eV_per_atom": -1.28, "band_gap_with_spin_orbit_eV": 3.9, "least_direct_gap_with_spin_orbit_eV": 3.9, "dimensions_of_bonding": 3, "is_polar": false, "nearest_neighbours_Å": {"Zn–Br": 2.38, "Tl–Br": 3.32, "Rb–Br": 3.34}, "neighbours": {"Rb": "9 Br at 3.34 to 3.82 Å and 1 Zn at 3.78 Å", "Tl": "8 Br at 3.32 to 3.77 Å", "Zn": "4 Br (1 at 2.38, 2 at 2.41 and 1 at 2.42 Å) [ZnBr₄ tetrahedron, angles 103 to 115°]", "Br1": "1 Zn at 2.38 Å, 3 Tl (1 at 3.32 and 2 at 3.77 Å) and 1 Rb at 3.34 Å", "Br2": "1 Zn at 2.42 Å, 4 Rb (1 at 3.48, 1 at 3.72 and 2 at 3.82 Å) and 1 Tl at 3.52 Å", "Br3": "1 Zn at 2.41 Å, 2 Tl at 3.35 and 3.38 Å and 2 Rb at 3.45 and 3.57 Å"}, "shortest_distances_of_other_pairs_Å": {"Tl–Zn": 3.96}, "lowest_mixture_of_other_formulas": [{"formula": "RbTl2ZnBr5", "space_group": "I4/mcm", "share_of_atoms": 0.643, "formation_energy_eV_per_atom": -1.244, "structure_is_from": "Alexandria"}, {"formula": "Rb2ZnBr4", "space_group": "P2_1/m", "share_of_atoms": 0.25, "formation_energy_eV_per_atom": -1.627, "structure_is_by_analogy": true}, {"formula": "ZnBr2", "space_group": "I4_1/acd", "share_of_atoms": 0.107, "formation_energy_eV_per_atom": -1.011, "structure_is_from": "the Materials Project"}], "energy_above_that_mixture_meV_per_atom": 7}, "structure": {"cell": {"a": 7.051, "b": 7.323, "c": 9.43, "beta": 109.57}, "sites": [["Rb", "2e", 0.1969, 0.25, 0.0352], ["Tl", "2e", 0.2932, 0.25, 0.5844], ["Zn", "2e", 0.8008, 0.25, 0.2243], ["Br", "2e", 0.575, 0.25, 0.3636], ["Br", "2e", 0.6427, 0.25, 0.9531], ["Br", "4f", -0.0268, 0.0064, 0.7086]], "relaxed_in": "r²SCAN+rVV10", "before_relaxation": {"source": "a calculated one from the Alexandria database", "space_group": "P2_1/m", "cell": {"a": 7.599, "b": 7.442, "c": 9.595, "beta": 107.76}, "sites": [["Rb", "2e", 0.2187, 0.25, 0.0471], ["Tl", "2e", 0.2663, 0.25, 0.5615], ["Zn", "2e", 0.7818, 0.25, 0.2134], ["Br", "2e", 0.58, 0.25, 0.3655], ["Br", "2e", 0.6321, 0.25, 0.9512], ["Br", "4f", 0.0003, 0.003, 0.7221]]}}, "notes_on_the_results": {"notes": ["Through its 8 Br, Tl shares edges with 4 Tl and 3 Zn, and corners with 2 Tl and 2 Zn. Through its 4 Br, Zn shares edges with 3 Tl, and corners with 2 Tl. That count leaves out Rb.", "No moments survive from a start with parallel spins.", "The band gap is direct, at the zone-boundary point k = (0, 0, 0.5). The valence bands are as high at a point near k = (0, 0.37, 0.45), to within 0.01 eV. Here k is in the reciprocal axes of the conventional cell."], "on_the_method": {"known_error": "On compounds with a large volume per atom in our tests, it missed measured formation enthalpies by 0.06 eV per atom and volumes by 1.7% on average. Its competing phases and elements may have used any of our builds. Put on one zero, their energies agreed within 0.13 meV per atom in nine of ten, but about one magnetic run in fifty ended in another state."}}, "run_times": {"relaxation_and_ground_state": ["The learned potential PET-MAD, first guess at the structure, which DFT may not use (14 atoms): 12 s on 4 vCPUs (AMD EPYC).", "Our DFT code, r²SCAN+rVV10 single point, 2 runs (14 atoms): 10 s (18 k-points) and 36 s (24 k-points, spin-polarised) on 4 vCPUs (Intel Xeon).", "Our DFT code, r²SCAN+rVV10 relaxation, 2 runs (14 atoms): 12 s (24 k-points, 7 steps) and 13 s (90 k-points, 2 steps) on 16 vCPUs (Intel Xeon).", "Our DFT code, r²SCAN+rVV10 single point with band energies, 3 runs (14 atoms, 24 k-points): from 6 s (bands at 17 k-points) to 14 s (bands at 50 k-points) on 16 vCPUs, summing to 30 s.", "Our DFT code, r²SCAN+rVV10+SOC single point with band energies, 2 runs (14 atoms, 18 k-points): 7 s (bands at 12 k-points) and 7 s (with a search for the band edges over many further k-points) on 16 vCPUs (AMD EPYC).", "Together these used 22 vCPU-minutes."]}}